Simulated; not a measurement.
{"formula": "KCoO2", "space_group": "I-42d", "property": "dielectric response", "method": {"name": "r²SCAN+U (U = 2.3 eV on Co) finite displacements for the vibrations and the Born charges, by forces and Berry phases, and HSE06 perturbation theory for the electronic permittivity, at 0 K, in its magnetic order", "program": "dft", "known_error": "In our tests of this method on magnetic insulators in which HSE06 gave a value, most of them with a U, the electronic permittivity was typically 5% from the measured one (12 crystals, whose mean errors reached 10%), and the static one typically 7% (15, many measured at room temperature, whose mean errors reached 21%)."}, "notes": ["Perturbation theory here doesn't take r²SCAN with spin, so the electronic permittivity is HSE06's, on the same structure.", "The indices and the reflectance, at normal incidence, hold well below the gap and above the vibrations, and the polarisability is by Clausius and Mossotti's relation. A single permittivity is a mean over directions, and the single index and the reflectance follow from the mean electronic permittivity. The principal indices are listed lowest first, and the birefringence is their spread.", "Tensors have x along a and y in the plane of a and b, and a Born tensor is that of the atom at its site's listed position, with a row for each direction of the field.", "The listed frequencies are harmonic, at Γ and transverse, with each degenerate set given once. Stability away from Γ wasn't calculated.", "The static permittivity is for a cell that keeps its shape, so it leaves out any part from a piezoelectric strain.", "The remaining notes are on the crystal's structure and ground state.", "In our tests on oxides, the gap in r²SCAN with a U missed measured ones by 0.5 eV on average, and was about as often too wide as too narrow.", "r²SCAN+U can choose the wrong magnetic order, or give one to a crystal that really has none."], "caution": "Some of these results are doubtful; see the notes after them.", "values": {"static_permittivity": 23.5, "electronic_permittivity": 4.41, "ionic_permittivity": 19.0, "refractive_index": 2.1, "principal_refractive_indices": [2.054, 2.124, 2.124], "birefringence": 0.07, "reflectance_below_the_gap": 0.126, "electronic_polarisability_Å3_per_formula_unit": 7.51, "static_permittivity_tensor": [[11.4, 0, 0], [0, 11.4, 0], [0, 0, 47.6]], "electronic_permittivity_tensor": [[4.51, 0, 0], [0, 4.51, 0], [0, 0, 4.22]], "born_charges_e": [{"site": "K", "mean": 1.19, "tensor": [[1.18, 0.02, 0], [-0.02, 1.18, 0], [0, 0, 1.2]]}, {"site": "Co", "mean": 3.82, "tensor": [[3.86, -0.92, 0], [0.92, 3.86, 0], [0, 0, 3.73]]}, {"site": "O", "mean": -2.5, "tensor": [[-1.66, 0, 0], [0, -3.39, 1.19], [0, 1.89, -2.46]]}], "infrared_active_frequencies_cm-1": [99, 132, 155, 161, 170, 237, 429, 476, 619], "permittivity_that_each_adds": [10.5, 0.52, 0.42, 2.98, 0.0, 1.57, 0.94, 1.02, 1.12], "other_optical_frequencies_cm-1": [122, 199, 201, 358, 378, 714], "highest_polar_longitudinal_frequency_cm-1": 753}, "structure": {"cell": {"a": 5.784, "c": 7.062}, "sites": [["K", "4a", 0, 0, 0], ["Co", "4b", 0, 0, 0.5], ["O", "8d", 0.3716, 0.25, 0.125]], "relaxed_in": "r²SCAN+U (U = 2.3 eV on Co)", "starting_structure": "a calculated one from the Open Quantum Materials Database"}, "ground_state": {"method": "r²SCAN+U", "program": "dft", "energy_above_hull_meV_per_atom": 18, "magnetic_order": "antiferromagnetic"}, "notes_on_the_results": {"notes": ["Of the 19.0 that the ions add to the mean permittivity, 10.5 comes from the vibration at 99 cm⁻¹ (kinetic energy 50% K and 50% O), 2.98 from that at 161 cm⁻¹ (52% Co, 28% O and 20% K) and 1.57 from that at 237 cm⁻¹ (66% Co and 33% O). The polar vibrations' mean frequency, weighted by what each adds and taken over inverse squares, is 123 cm⁻¹.", "The lowest optical vibration's kinetic energy is 50% K and 50% O, and the highest one's 100% O.", "Where the gap without exact exchange is narrow or closed, as it is here, HSE06's electronic permittivity can be far off.", "Whether it has a gap depends on its magnetic state, since it is a metal in at least one other that was tried.", "For comparison, the crystal was relaxed again and calculated wholly in PBEsol, with a U of 3.32 eV on Co. Its volume there is 1.0% smaller. Its gap on the k-mesh is then 0.87 eV. That gives a mean electronic permittivity of 7.03 and a static one of 23.4, with the lowest vibration at 94 cm⁻¹. That relaxation, and any run in PBEsol with phonons or Berry phases, count in this record's times, but not in its values.", "The remaining notes are on the crystal's structure and ground state.", "The crystal lies 18 meV per atom above another structure of this formula, a measured one (COD 1527585) in space group P4/nmm."]}, "run_times": {"this_property": ["r²SCAN+U finite-difference Γ-point phonons with their ground state (8 atoms, 192 k-points, spin-polarised): 2.1 min on 16 vCPUs (AMD EPYC).", "r²SCAN+U single point with Berry-phase polarisation (8 atoms, 7×7×7 k-mesh, spin-polarised): 27 s on 4 vCPUs (Intel Xeon).", "r²SCAN+U single point with Berry-phase polarisation, 7 runs (8 atoms, 7×7×7 k-mesh, spin-polarised): 15 to 47 s each on 16 vCPUs, summing to 3.2 min.", "HSE06 single point (8 atoms, 75 k-points, spin-polarised): 68 s on 16 vCPUs (Intel Xeon).", "HSE06 DFPT permittivity and Born charges with their ground state (8 atoms, 75 k-points, further k-points of its own for the field's response, spin-polarised): 2.0 min on 32 vCPUs (Intel Xeon).", "PBEsol+U single point, 6 runs (8 atoms, spin-polarised): from 7 s (75 k-points, light settings) to 33 s (7×7×7 k-mesh) on 4 vCPUs (Intel Xeon), summing to 97 s.", "PBEsol+U search for the lowest filling of the orbitals, 2 runs (8 atoms, 3×3×3 k-mesh, spin-polarised, light settings): 7 to 25 s each on 4 vCPUs (Intel Xeon).", "PBEsol+U relaxation (8 atoms, 144 k-points, spin-polarised, 6 steps): 42 s on 4 vCPUs (Intel Xeon).", "PBEsol+U single point with band energies (8 atoms, 7×7×7 k-mesh, bands at 151 k-points, spin-polarised): 27 s on 16 vCPUs (Intel Xeon).", "PBEsol+U single point with band energies (8 atoms, 7×7×7 k-mesh, bands at 3 k-points, spin-polarised): 18 s on 4 vCPUs (Intel Xeon).", "PBEsol+U DFPT Γ-point phonons, permittivity and Born charges with their ground state (8 atoms, 7×7×7 k-mesh, 8×8×8 k-mesh for the field's response in a reduced basis, 12×12×12 k-mesh for the sum of the electric susceptibility, spin-polarised): 9.7 min on 16 vCPUs (Intel Xeon).", "Together these used 5.8 vCPU-hours."]}}